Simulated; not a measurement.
{"formula": "MgGe0.875Si0.125As2", "space_group": "I-42d", "property": "random alloy", "of": {"alloy": "MgGe1-xSixAs2", "x": 0.125}, "method": {"name": "r²SCAN on a special quasirandom cell of 96 atoms, at 0 K and without the entropy of mixing; the gap is HSE06's without spin–orbit coupling, self-consistent on one k-point, plus what a dense mesh adds in the end members, and with degenerate band edges averaged", "program": "The DFT code, and icet 4.0 for the arrangement", "known_error": "In our tests on 14 alloys of tetrahedral semiconductors, the gap (with spin–orbit coupling, where that was calculated) was on average 0.2 eV narrower than the measured one (mostly at low temperature); and six alloys' interaction parameters lay on average 0.03 eV from those fitted to phase diagrams, usually above."}, "notes": ["The gap with spin–orbit coupling is HSE06's, less the 0.05 eV that the coupling takes from the end members' gaps in r²SCAN, in proportion.", "In our tests two codes' mixing energies differed by up to 1.3 meV per atom, which here would be 0.05 eV in the interaction parameter.", "The cell holds only 3 Si atoms, so it is a rough stand-in for a random alloy, above all for the bowing.", "The distances are means over each shared site's 4 nearest atoms.", "Coordinates of k are in the reciprocal axes of the conventional cell."], "values": {"band_gap_eV": 1.6, "band_gap_with_spin_orbit_eV": 1.55, "gap_type": "direct", "valence_top_at": "Γ", "conduction_bottom_at": "Γ", "gaps_to_the_conduction_edge_at_other_points_eV": {"zone-boundary point k = (0.5, 0.5, 0)": 1.85}, "bowing_at_this_x_eV": 0.26, "end_members_gaps_in_this_structure_eV": {"MgGeAs2": 1.51, "MgSiAs2": 1.81}, "mixing_energy_meV_per_atom": 0.3, "interaction_parameter_eV_per_shared_site": 0.011, "formation_energy_eV_per_atom": -0.367, "density_g_per_cm3": 4.09, "volume_Å3_per_atom": 24.5, "volume_above_vegards_law_percent": 0.0, "mean_nearest_neighbour_distances_Å": {"Ge–As": 2.44, "Si–As": 2.37}}, "structure": {"cell": {"a": 5.956, "c": 11.051}, "sites": [["Mg", "4a", 0, 0, 0], [{"Ge": 0.875, "Si": 0.125}, "4b", 0, 0, 0.5], ["As", "8d", 0.2767, 0.25, 0.125]], "relaxed_in": "r²SCAN", "starting_structure": "one between the relaxed MgGeAs2 and MgSiAs2, both begun in the structure of MgGeAs2, which is a calculated one from the Materials Project"}, "ground_state": {"method": "r²SCAN", "program": "dft", "energy_above_hull_meV_per_atom": 7}, "notes_on_the_results": {"notes": ["Two conduction states at Γ cross in this series. One is zinc blende's s-like state, which is the lower of the two in MgGeAs2. The cations' order folds the other to Γ from zinc blende's zone boundary, and it's the lower in MgSiAs2, whose least gap needn't be at Γ. This cell's edge is the s-like one, by an unfolding of its semilocal levels onto zinc blende, with the shift that HSE06 gives them in the end members. The bowing is taken between the end members' HSE06 gaps to that same state, which are 1.51 eV in MgGeAs2 and 2.46 in MgSiAs2.", "Among measured and predicted phases the hull is of Mg3As2 (Ia-3), GeAs (C2/m), GeAs2 (Pbam) and MgSiAs2 (I-42d), and lies 7 meV per atom below the end members in this structure, from which the mixing energy is taken.", "The structure is the supercell's average, in MgGeAs2's symmetry, and the atoms lie up to 0.09 Å from its sites. A learned potential took the relaxation's first steps, and DFT finished it.", "The formation energy is relative to hcp Mg, diamond Ge, diamond Si and black As (not its usual form)."]}, "run_times": {"this_property": ["r²SCAN single point, 2 runs (8 atoms): 14 s (200 k-points) and 26 s (75 k-points, spin-polarised) on 4 vCPUs (Intel Xeon Platinum 8488C).", "r²SCAN relaxation (8 atoms, 75 k-points, 5 steps): 11 s on 4 vCPUs (Intel Xeon 6975P-C).", "r²SCAN single point with band energies, 2 runs (8 atoms, 75 k-points): 7 s (bands at 14 k-points) and 12 s (bands at 49 k-points) on 4 vCPUs (Intel Xeon 6975P-C).", "The learned potential PET-MAD, first guess at the structure, which DFT may not use (8 atoms): 13 s on 4 vCPUs (AMD EPYC).", "r²SCAN single point, 4 runs (8 atoms): from 9 s (75 k-points, spin-polarised) to 11 s (96 k-points) on 4 vCPUs (AMD EPYC), summing to 40 s.", "r²SCAN relaxation (8 atoms, 75 k-points, 5 steps): 10 s on 4 vCPUs (AMD EPYC).", "r²SCAN relaxation (96 atoms, 2×2×2 k-mesh, 4 steps): 94 s on 16 vCPUs (AMD EPYC).", "r²SCAN single point with band energies, 4 runs (8 atoms): from 7 s (12 k-points, bands at 5 k-points) to 10 s (75 k-points, bands at 38 k-points) on 4 vCPUs (AMD EPYC), summing to 32 s.", "r²SCAN single point with band energies (96 atoms, 1 k-point, bands at 3 k-points): 28 s on 16 vCPUs (AMD EPYC).", "The learned potential PET-MAD, relaxations of the shaken end members, with the choice of their supercell (96 atoms): 54 s on 4 vCPUs (AMD EPYC).", "HSE06 single point with band energies, 4 runs (8 atoms, bands at 5 k-points): from 18 s (12 k-points) to 26 s (75 k-points) on 16 vCPUs (AMD EPYC), summing to 86 s.", "icet and the learned potential PET-MAD, search for a special quasirandom structure, and its relaxation to start DFT from (96 atoms): 28 s on 4 vCPUs (AMD EPYC).", "r²SCAN+SOC single point with band energies, 2 runs (8 atoms, 12 k-points, bands at 5 k-points): 15 to 17 s each on 4 vCPUs (AMD EPYC).", "HSE06 single point with unfolded bands (96 atoms, 1 k-point, bands at 2 k-points): 20 min on 32 vCPUs (AMD EPYC).", "HSE06 single point with unfolded bands, 2 runs (8 atoms, 12 k-points, bands at 2 k-points): 61 to 94 s each on 16 vCPUs (Intel Xeon).", "r²SCAN single point with unfolded bands, 3 runs (bands at 2 k-points): from 3 s (8 atoms, 12 k-points) to 5.0 min (96 atoms, 1 k-point) on 16 vCPUs (Intel Xeon), summing to 5.2 min.", "Together these used 14 vCPU-hours.", "Its runs, timed or not, include those on its pure end members."]}}